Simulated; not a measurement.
{"material": "amorphous Si₃₄Ge₂₇Te₃₉", "family": "selector and phase-change alloys", "design": {"base": "Te", "second": "Ge", "second_percent": 27, "third": "Si", "third_percent": 34, "fourth": null, "fourth_percent": 0}, "nominal_atomic_percent": {"Ge": 27.0, "Si": 34.0, "Te": 39.0}, "method": "A learned potential (a NEP) cooled 6 melts of about 100 atoms (starting temperature 1200 K) at 0.7 K/ps, under 0.3 GPa, and another, PET-MAD, annealed them. r²SCAN+rVV10 then relaxed each glass's atoms and volume at 0 K. The melts were cooled under a load, which was chosen to bring six trial glasses near their measured densities. So fast a quench leaves more disorder than a real glass has, and the composition may really crystallise or unmix. The cells were relaxed in r²SCAN+rVV10 at one k-point, without spin, first by VASP and then more tightly by our DFT code, which moved a cell's atoms by up to 0.44 Å. The density, the neighbours, the spectrum and HSE06's levels are our DFT code's, of the cells as it left them. The moduli, the formation energy and any dielectric constant are VASP's, of the cells as VASP had left them. A cell counts as relaxed if no force is over 0.15 eV/Å. A learned potential proposes how the ions follow a strain or a field, and directions in which it slides are pinned. That can leave one cell's modulus a fifth too high. The moduli are Voigt's averages, an upper bound. Neighbours are counted within 0.4 Å of the sum of their covalent radii but not across four-membered rings, and their means are over the atoms. The mean bond length averages each kind of bond's median. The formation energy is from the elements' crystals and molecules, whose runs had their own cutoff and k-meshes, with no correction. The electrons' responses are plain r²SCAN's. The spectrum is our DFT code's, of independent electrons on a 2×2×2 mesh, with the empty bands raised by HSE06's shift. Tauc's line is fitted where α is 100,000 to 400,000 per cm. The index is at 1550 nm, from that spectrum alone. The index leaves out the defects' absorption, below the Tauc gap or under 0.25 eV in r²SCAN. From that cut up to the foot of the range of Tauc's fit, or to 0.2 eV above the cut if that is higher, ε₂ is capped by a curve of Tauc's form, (1 − cut/E)², which is scaled to meet the spectrum there, so that ε₂ falls to zero with no step. That shape is a choice. The index's standard error holds the cut and the cap still. A nearly gapless cell's index can be a fifth from the others'. In plain r²SCAN the mean gap of the cells is 0.51 eV at Γ, but 0.31 eV on the spectrum's mesh, so a gap at Γ can overstate a cell's band gap.", "check_against_measurements": {"summary": "Against measurements on chalcogenide films and glasses, this method's mean error, and its root-mean-square error in a change, were: density 3% low and 4% (32 cases, and 1 with no value); Young's modulus 14% low and 20% (32 cases); index 7% high and 11% (18 cases); dielectric constant κ 4% high and 24% (8 cases, and 2 with no value); Tauc gap 22% low and 29% (27 cases). Over amorphous materials of all sorts, they were 1% high and 2% for 50 bond lengths, and 1% high and 13% for 53 coordination numbers. Between like materials the Tauc gap did no better than predicting no change. There were too few cases to judge dielectric constant κ. No formation energy or thermal conductivity was compared. The check didn't have the cap on the spectrum, or our DFT code's relaxation, spectra and levels, so the errors with those are untested.", "properties": {"density": {"bar": "met", "least_change_taken_as_resolved": "10%"}, "Young's modulus": {"bar": "missed, with an error in a change of 20%, against a bar of 13% and 44% for predicting no change", "least_change_taken_as_resolved": "22%"}, "refractive index": {"bar": "missed, with an error in a change of 11%, against a bar of 3.5% and 22% for predicting no change", "least_change_taken_as_resolved": "13%"}, "mean bond length": {"bar": "missed, with an error in a change of 2.7% among films, against a bar of 2% and 22% for predicting no change", "least_change_taken_as_resolved": "4%"}, "mean coordination number": {"bar": "missed, with an error in a change of 13% (15% among films), against a bar of 10% and 69% for predicting no change", "least_change_taken_as_resolved": "17%"}}, "failed": {"Tauc gap, between like materials": "an error in a change of 29%, against a bar of 9% and 24% for predicting no change"}}, "density_g_per_cm3": {"mean": 4.584, "standard_error": 0.023, "cells": 6}, "youngs_modulus_gpa": null, "refractive_index": {"mean": 3.871, "standard_error": 0.039, "cells": 6}, "static_dielectric_constant": {"mean": 17.655, "standard_error": 0.746, "cells": 2}, "tauc_gap_ev": {"mean": 0.722, "standard_error": 0.043, "cells": 6}, "mean_coordination": {"mean": 3.22, "standard_error": 0.013, "cells": 6}, "mean_bond_length_angstrom": {"mean": 2.515, "standard_error": 0.003, "cells": 6}, "formation_energy_ev_per_atom": {"mean": 0.084, "standard_error": 0.002, "cells": 6}, "reuss_lower_bound_on_youngs_modulus_gpa": null, "neighbours": {"Ge": {"Ge": {"number": 1.025, "median_distance_angstrom": 2.502}, "Si": {"number": 1.179, "median_distance_angstrom": 2.417}, "Te": {"number": 1.525, "median_distance_angstrom": 2.682}}, "Si": {"Ge": {"number": 0.936, "median_distance_angstrom": 2.417}, "Si": {"number": 1.784, "median_distance_angstrom": 2.358}, "Te": {"number": 1.275, "median_distance_angstrom": 2.537}}, "Te": {"Ge": {"number": 1.056, "median_distance_angstrom": 2.682}, "Si": {"number": 1.111, "median_distance_angstrom": 2.537}, "Te": {"number": 0.026, "median_distance_angstrom": 2.962}}}, "spectrum": {"note": "Near and below the gap it includes the defect states that so fast a quench leaves. There one cell's transition can dominate, and so coarse a mesh can exaggerate it.", "photon_energy_ev": [0.2, 0.7, 1.2, 1.7, 2.2, 2.7, 3.2, 3.7], "epsilon_2": [0.0, 2.231, 4.631, 7.018, 9.258, 11.516, 13.559, 15.197]}, "each_cells_hse06_gap_between_levels_at_gamma_ev": [0.469, 0.482, 0.97, 0.736, 0.985, 0.776], "hse06_shift_of_the_spectrum_ev": 0.309, "each_cells_refractive_index": [3.823, 3.875, 3.844, 3.927, 3.736, 4.014], "notes_on_the_results": {"why_null": "Values of youngs_modulus_gpa and reuss_lower_bound_on_youngs_modulus_gpa that aren't known to be sound are left out.", "remarks": ["Cell 1 gave no response to a field. As VASP had left it, its ε∞ was very uneven or far too large, as a level in the gap can make it, and is left out.", "Cell 2 gave no response to a field. As VASP had left it, its gap in r²SCAN is under 0.25 eV, which is too narrow for a finite field.", "HSE06's highest filled and lowest empty levels at Γ may be a defect's.", "HSE06's shift is how much further apart it puts the six levels on each side of the gap, on average, than r²SCAN does.", "Tauc's line is fitted to the cells' mean r²SCAN spectrum of independent electrons, raised by HSE06's shift, where α is 100,000 to 400,000 cm⁻¹.", "The cells that have a spectrum have a mean density of 4.584 g/cm³.", "These cells' mean spectrum absorbs at the index's wavelength (α is about 20,000 cm⁻¹, before any cap), so that figure is the real part.", "The index depends on the place and the shape of its cut. With a linear ramp from 0.2 eV below the cut to 0.2 eV above it, in place of the cap, it would be 3.987."]}, "run_times": ["melt and quench on a learned NEP in LAMMPS, and an anneal on PET-MAD-S 1.6, 6 runs (100 atoms): 1,394 to 1,851 s each on 4 vCPUs (AMD EPYC).", "r²SCAN+rVV10 relaxation in our DFT code, 6 runs (100 atoms): 51 to 126 s each on 8 vCPUs (AMD EPYC, Intel Xeon).", "r²SCAN optical spectrum and HSE06 levels in our DFT code, 6 runs (100 atoms): 83 to 132 s each on 16 vCPUs (AMD EPYC, Intel Xeon)."]}